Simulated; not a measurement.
{"formula": "CsKNpO4", "space_group": "I4mm", "property": "refractive index and optical absorption", "method": {"name": "r²SCAN by independent particles, moved to HSE06's gap, without excitons, local fields, phonons or spin–orbit coupling", "program": "dft", "known_error": "We have no test on magnets, and in our tests on 54 other crystals with direct gaps over 1.2 eV, it missed the refractive index measured below the gap by 3% on average."}, "notes": ["Spin–orbit coupling, which is left out, splits a partly filled f shell, and may change the gap and this spectrum markedly.", "The onsets share the error of HSE06's gap. We have no test on such magnets, and in our tests on four magnetic dioxides of actinides HSE06 missed the measured gap by 0.3 eV on average.", "The remaining notes are on the crystal's structure and ground state.", "A partly filled 5f shell has several states in r²SCAN, and a calculation can end in one that is up to 0.1 eV per atom above the lowest, with another gap and another ranking of the magnetic orders.", "The ground state's moments on neptunium are the spins alone, without the orbital moments that spin–orbit coupling brings. The real moments on neptunium, and their order, may be quite different, or they may vanish.", "r²SCAN puts the filled 5f levels of neptunium too high and the empty ones too low, so the real gap may be much wider than r²SCAN's, as it was by 1.5 to 2 eV in our tests of three dioxides.", "With spin–orbit coupling a gap in r²SCAN is usually too narrow, so it needn't be nearer the real one than the gap without.", "r²SCAN can choose the wrong magnetic order, or give one to a crystal that really has none."], "caution": "Some of these results are doubtful; see the notes after them.", "values": {"refractive_index_at_long_wavelengths": 1.89, "electronic_permittivity": 3.56, "refractive_index_at_589_nm": 1.94, "refractive_index_at_589_nm_by_polarisation": {"across c": 1.94, "along c": 1.93}, "birefringence_at_long_wavelengths": 0.007, "birefringence_at_589_nm": 0.017, "abbe_number": 24, "onset_of_direct_absorption_at_1_per_μm_eV": 4.32, "onset_above_band_gap_eV": 0.86, "onset_of_direct_absorption_at_10_per_μm_eV": 4.39, "direct_absorption_at_589_nm_per_μm": 0, "efficiency_of_an_ideal_solar_cell_0.5_μm_thick_by_direct_absorption_percent": 0.0}, "structure": {"cell": {"a": 4.34, "c": 14.511}, "sites": [["Cs", "2a", 0, 0, 0], ["K", "2a", 0, 0, 0.2939], ["Np", "2a", 0, 0, 0.6626], ["O", "2a", 0, 0, 0.5318], ["O", "2a", 0, 0, 0.7936], ["O", "4b", 0, 0.5, 0.1645]], "relaxed_in": "r²SCAN", "starting_structure": "a calculated one from the Alexandria database"}, "ground_state": {"method": "r²SCAN", "program": "dft", "energy_above_hull_meV_per_atom": 15, "magnetic_order": "antiferromagnetic"}, "notes_on_the_results": {"notes": ["Every transition is moved up by 1.79 eV, which makes the least direct gap 3.45 eV, as in HSE06. That is also its band gap.", "The transition across r²SCAN's least direct gap is forbidden or nearly so: its Kane energy 2|p|²/m is under 0.01 eV. The first transition at that point whose mean Kane energy is 1 eV or more lies 0.91 eV higher.", "Direct absorption that is under 1 per μm, but can still matter in a thick piece, begins at the least direct gap of 3.45 eV.", "Some polarisation reaches 1 per μm at 4.29 eV, and at 4.79 eV all of them do, a spread of 0.50 eV. By axis, it is first reached at 4.29 eV across c and 4.79 eV along c.", "Up to 10 eV, the mean ε₂, smoothed by 0.1 eV, has 5 peaks, of which the lowest in energy and the most prominent are 3.5 at 4.7 eV, 2.5 at 5.7 eV, 3.0 at 6.7 eV and 3.4 at 9.3 eV.", "The shift exceeds the gap that it corrects, so the strength of the absorption near the edge is uncertain. Where that absorption is strong, the index is uncertain too, even at long wavelengths. In a magnet one shift for all transitions is crude, and those within an ion's own shell, which colour many such crystals, are missing. With Np, spin–orbit coupling could lower the edge by anything from almost nothing to about 1.2 eV, and no value from this spectrum is corrected for that. If p, d or f levels of Np form a band edge, spin–orbit coupling mixes them, which can brighten a weak or forbidden transition, though not one that parity forbids, and can shrink the spread between polarisations. r²SCAN misplaces the f levels of Np, so the transitions from or to them are unreliable."]}, "run_times": {"this_property": ["HSE06 single point with band energies, 2 runs (14 atoms, 36 k-points, bands at 3 k-points, spin-polarised): 1.8 to 2.3 min each on 16 vCPUs (AMD EPYC).", "PBEsol+U single point, 2 runs (14 atoms, 15 k-points, spin-polarised): 7 to 9 s each on 4 vCPUs (AMD EPYC).", "PBEsol+U search for the lowest filling of the orbitals (14 atoms, 15 k-points, spin-polarised, light settings): 8 s on 4 vCPUs (AMD EPYC).", "r²SCAN single point with independent-particle optics, 2 runs (14 atoms, 144 k-points, spin-polarised): 39 s (1 k-point for the optics, 47 empty bands) and 5.6 min (78 empty bands, k·p interpolation between the k-points) on 16 vCPUs (AMD EPYC).", "Together these used 2.8 vCPU-hours."]}}